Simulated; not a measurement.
{"title": "Selective deposition: Mo(CO)₆ [hexacarbonylmolybdenum] on a layer of the inhibitor MeSO₃H [methanesulfonic acid] on bare W(110)", "layer": {"each_molecule_binds_by": "MeSO₃H → CH₃SO₃* + ½ H₂", "molecules_in_the_full_cell": 9, "molecules_per_nm2": 6.1, "note": "The layer is taken as given here, whether or not it would form and last at a process's temperature."}, "notation": "A star marks what is bound to the surface, and an inhibitor's group is written as its formula in square brackets.", "series": [{"series": "Selective deposition: Mo(CO)₆ [hexacarbonylmolybdenum] on a layer of MeSO₃H [methanesulfonic acid] on each surface", "what_changes": "the surface"}, {"series": "Selective deposition: each precursor on a layer of MeSO₃H [methanesulfonic acid] on bare W(110)", "what_changes": "the precursor"}, {"series": "Selective deposition: Mo(CO)₆ [hexacarbonylmolybdenum] on a layer of each inhibitor on bare W(110)", "what_changes": "the inhibitor"}], "method": {"slab": "The slab was cut from the bulk crystal, with 4 atomic layers. The lowest 2 are held at the bulk's places. Its pattern was then repeated in a wider cell. Learned potentials proposed the layer's packing. For this record DFT relaxed all but the 42 held atoms of the slab's 156 (W₈₄C₉H₂₇S₉O₂₇), in a periodic cell of 12.94 by 12.94 Å at 118° (1.48 nm²) that is 30 Å high. Those atoms and that height are the full layer's.", "dft": "Plane-wave PAW DFT, with a cutoff of 540 eV (around which the plane waves fade out), a 2×2 mesh of k-points shifted from Γ by 0.5 and 0.5 of a step, Gaussian smearing of 0.2 eV and a dipole correction. Each gas is one molecule in a box, at the same cutoff. Structures were converged on r²SCAN+rVV10's own forces, to 0.05 eV/Å, or at worst 0.1, unless a doubt says otherwise, by our optimiser, in which a learned potential only chooses the next point. Each energy is then a single point with a search for lower electronic states, magnetic ones included. The values in optB88-vdW and rev-vdW-DF2 are such single points on r²SCAN+rVV10's structures, and not those methods' own minima or saddles.", "search": "The structures were proposed by the potential PET-MAD (PET-MAD-S 1.6, learned from r²SCAN without spin), with D3(BJ) added. For binding, the whole precursor was dropped on the layer from up to 32 starts, and the lowest were briefly annealed with the layer. A reaction's own start counts as bound too, unless the potential's way in to it has a hump that would hinder it. A lower start behind such a hump is noted, or listed as a reaction if it binds by over 1.8 eV. Each search's energies count from the lowest, in DFT, of a few forms of the layer alone, among them any lower one that it had itself made. These reactions were searched, unless a note says otherwise: the sort that is fastest on the clean face and up to two others, at the roomiest places that the layer leaves, and the likeliest of a few sorts of attack on the inhibitor. For each, the precursor was lowered into the layer from up to 32 starts, held with its bonds half made, and annealed. The lowest structures were climbed to saddles, or scanned along those bonds. Where the top was low, the precursor was also drawn back out by stages, to look for a higher point on its way in. DFT then converged the best path's top and its products, but didn't follow the path between them. A saddle has a negative curvature in DFT along the reacting bonds, and may have soft unstable motions besides. Where none was reached, the top is a structure that springs held, without the springs' energy, which can lie above or below the true saddle. Where the way in has a top too, the values are for the one whose free energy at 500 K is estimated to be higher, and each rate takes whichever is higher by its own method and temperature. A second learned potential also annealed some of the best structures, and its structure is used where DFT found that clearly lower. A lower pose or path, or another reaction altogether, may exist.", "states": "All of these are r²SCAN+rVV10's, unless a key names another method. An atom's number is its place in the cell, and a bonded neighbour is any atom within about 1.3 times the sum of the covalent radii, which at a saddle can be a mere contact. Energies count from the surface before the step, with any arriving gas far away. The dipole is the whole cell's, and is positive where its positive end is on top. The room above a site is the mean distance to the inhibitors' nearest heavy atom from points 1.5, 3 and 4.5 Å above it, each counted up to 6 Å. Positions are those of the precursor and the atoms that hold it, with the vacuum along +z.", "rates": "Rates are by transition-state theory, from each named method's energies on r²SCAN+rVV10's structures, with a value for each temperature. The spread is the range of the methods' logarithms. rev-vdW-DF2 and optB88-vdW are close kin, so their agreement shows little. Gases are ideal, with their translation, rigid rotation, symmetry number and spin. Estimated vibrations come from a rule of ours, which turns a gas's rigid motions into soft vibrations and is fitted to calculated ones, so their prefactors are only typical ones. On 919 calculated states, most of them outside that fit, it misses the free energy's thermal part by 12% on average (about 13-fold in a rate at 280 °C), and by far more with bulky ligands, so it's shifted to match a like calculated state where there is one. For a bulky precursor that is bonded or reacting on an insulator's layer, that shift instead comes from fits of ours to how tightly its structure is held, made on about 4,000 calculated states. With each face left out in turn, they miss those states' thermal part by 5% on average (about threefold in a rate at 250 °C). They're less sure in the most crowded states, and at a top that is no saddle. On a conductor's layer the same fits are used, and are less sure, since they were made on insulators. They're corrected there by half of their mean miss on the clean face, for that precursor or else for others. Every site is taken to cover 0.2 nm², to match the calculated one, to ignore its neighbours and to trap each molecule that strikes it while it's empty. Desorption follows from that by detailed balance. “At once” marks a constant over kT/h, about 10¹³ s⁻¹, where this theory fails and no spread is given. A reaction's rate is how fast an unreacted site is converted for good, if that were its only reaction. A product can fall back until its by-product leaves, or until a further step uses it up, which is assumed to take a second. Only the time that a site spends unreacted is counted, so a rate can exceed that step's. The rate includes the wait for a molecule, so it can't exceed the collisions, and methods that all reach that limit may still differ on the barrier. Tunnelling, other conformers and a weakly bound molecule's free gliding are left out, so the spread isn't the whole error. These are single steps on an ideal face, and not rates of growth."}, "known_errors": ["This method's transition states missed our check against measurements: r²SCAN+rVV10 put 18 of 19, mostly of small molecules on silicon and metals, lower against the gas than experiments do, and was off by 0.38 eV on average (76% of their mean size, or 3.7 decades in a rate at 250 °C), and rev-vdW-DF2 by 0.30 eV (59%). A second check judged r²SCAN+rVV10's mean errors by pass marks that we fixed beforehand. Its measurements are mostly of small molecules, and its desorptions mostly of weakly bound ones, near 200 K. The 55 free-energy barriers to desorption from metals were 22% off, mostly too high, which passes, but is no better than guessing one value for all (rev-vdW-DF2 was 30% off, mostly too low, and misses). Without Au and Ag r²SCAN+rVV10's error is 32%, which would miss. The 31 on bare oxides and graphite were 18% off, which passes (rev-vdW-DF2 was 29% off, and misses). The 20 prefactors of desorption were 1.5 decades off, mostly too high, which only just passes, but is no better than guessing one value for all. The 16 free-energy barriers to a first reaction on metals were 26% off, mostly too low, which misses (rev-vdW-DF2 was 26% off, mostly too low, and misses). The 14 free-energy barriers to a layer's decomposition on metals were 51% off, mostly too high, which misses, and is no better than guessing one value for all (rev-vdW-DF2 was 50% off, and misses). The worst was four times too high, in a perfect layer that left its fragments no free site, and 3 more layers gave no value. The 10 chances that a precursor reacts at a collision were 4.2 decades off, too high in 8, which misses, and is no better than guessing one value for all (rev-vdW-DF2 was 4.0 decades off, too high in 8, and misses). About half of those references are our estimates from the dose that saturates a face, whereas the calculation is for its best site. The 12 chances that H₂ or CH₄ reacts at a collision with a metal were 1.6 decades off, too high in 12, which passes (rev-vdW-DF2 was 1.0 decades off, too high in 10, and passes). The 43 full layers' densities were 27% off, which misses. On metals the outcome was right for 42 of 43 molecules that react on heating, and 18 of 27 that leave whole, which misses. Another 5 of its slowest cases hadn't ended. No rate was checked for a precursor of Mo, Ru or Hf, on a native oxide, or for any precursor on a layer.", "The layer is one packing in a small periodic cell, on an ideal slab, and a missing molecule repeats in every cell. A real layer has a range of gaps, and boundaries and dirt, and can spread aside to make room. A co-reactant can also change it, as by hydrolysing a silane's remaining ligands. So these numbers don't say whether a real film grows. No barrier in a layer has been checked against a measurement.", "Forty cases on layers were searched again, from another seed and with twice the effort. In r²SCAN+rVV10, 76 bound states moved by 0.06 eV on average (5% of the binding), and three were lower by 0.2 to 0.9 eV. 126 reactions' tops moved by 0.15 eV (13% of their mean distance from the gas's level): 12 were lower by 0.2 to 1.3 eV, and 14 higher by 0.2 to 1.0. So the fastest rate at 250 °C moved over a hundredfold on 17 of 75 faces. Both searches share their potentials and their rules for sites, and can miss the same path.", "Outside the rates, energies are electronic ones, extrapolated to no smearing, with no zero-point, thermal or entropy terms and no spin–orbit coupling. They hold for this slab and coverage, and the slab's size wasn't varied for this case.", "These are calculated steps on ideal slabs, and no forecast of whether or where a film grows, even where the methods agree. A rule that we built on such steps called 22 of 50 published cases of selective deposition rightly (44%), where always saying “no selectivity” gets 25."], "on_the_full_layer": {"the_layer_alone": {"room_above_the_roomiest_site_Å": 1.2, "work_function_eV": 3.09, "dipole_e_Å": 1.6}, "binding": {"value": {"quantity": "adsorption energy of the whole precursor, which is negative where it binds", "eV": {"r²SCAN+rVV10": -0.37, "optB88-vdW": -0.47, "rev-vdW-DF2": -0.29}, "agreement": "The slab's 3 methods with dispersion agree on the sign, and span 0.18 eV, or 49% of r²SCAN+rVV10's value."}, "held_by": "no bond or hydrogen bond, going by distances", "shortest_distances_Å": {"its O to an inhibitor's H": 2.61}, "height_of_its_Mo_above_the_undisturbed_layer's_highest_heavy_atom_Å": 3.9, "bader_charge_of_the_bound_molecule_e": -0.06}, "reactions": [{"sort": "scission of its Mo–CO bond", "equation": "Mo(CO)₆ → Mo(CO)₅* + CO*"}, {"sort": "an attack at a lone pair of the inhibitor's O", "equation": "[CH₃O₃S]* + Mo(CO)₆ → [CH₃O₃S]Mo(CO)₅* + CO", "outcome": "DFT converged a saddle, which in the learned potential leads from the whole precursor to the products. On the way in between the inhibitors, the potential found no hump that lay above both its own top of the reaction and a level 1.1 eV under the gas.", "values": [{"quantity": "energy of the saddle, from the layer and the gas apart", "eV": {"r²SCAN+rVV10": 0.88, "optB88-vdW": 0.73, "rev-vdW-DF2": 1.02}, "agreement": "The slab's 3 methods with dispersion agree on the sign, and span 0.29 eV, or 33% of r²SCAN+rVV10's value."}, {"quantity": "barrier, from the bound precursor to the saddle", "eV": {"r²SCAN+rVV10": 1.25, "optB88-vdW": 1.2, "rev-vdW-DF2": 1.31}, "agreement": "The slab's 3 methods with dispersion span 0.11 eV, or 9% of r²SCAN+rVV10's value."}, {"quantity": "reaction energy with all the products on the surface, from the layer and the gas apart", "eV": {"r²SCAN+rVV10": 0.44, "optB88-vdW": 0.3, "rev-vdW-DF2": 0.61}, "agreement": "The slab's 3 methods with dispersion agree on the sign, and span 0.31 eV, or 70% of r²SCAN+rVV10's value."}, {"quantity": "reaction energy with its last product in the gas, from the layer and the gas apart", "eV": {"r²SCAN+rVV10": 0.62, "optB88-vdW": 0.52, "rev-vdW-DF2": 0.76}, "agreement": "The slab's 3 methods with dispersion agree on the sign, and span 0.24 eV, or 39% of r²SCAN+rVV10's value."}], "states": [{"state": "the reaction's top", "energy_eV": 0.88, "lengths_Å": {"Mo157–O121": 3.23, "Mo157–C158": 3.28}, "height_of_its_Mo_above_the_undisturbed_layer's_highest_heavy_atom_Å": 2.7, "bonded_neighbours_Å": {"O121": "S118 1.45", "Mo157": "C168 1.93, C160 2.03, C162 2.04, C164 2.05, C166 2.06", "C158": "O159 1.13"}, "bader_charges_e": {"O121": -1.39, "Mo157": 1.42, "C158": 1.19}, "work_function_eV": 3.97, "dipole_e_Å": 0.88}, {"state": "the products on the surface", "energy_eV": 0.44, "lengths_Å": {"Mo157–O121": 2.48, "Mo157–C158": 5.38}, "height_of_its_Mo_above_the_undisturbed_layer's_highest_heavy_atom_Å": 2.1, "bonded_neighbours_Å": {"O121": "S118 1.47, Mo157 2.48", "Mo157": "C168 1.94, C160 2.04, C166 2.05, C164 2.05, C162 2.05, O121 2.48", "C158": "O159 1.13"}, "bader_charges_e": {"O121": -1.4, "Mo157": 1.46, "C158": 1.2}, "work_function_eV": 4.14, "dipole_e_Å": 0.74}, {"state": "the surface without what leaves", "energy_eV": 0.62, "lengths_Å": {"Mo157–O121": 2.48}, "height_of_its_Mo_above_the_undisturbed_layer's_highest_heavy_atom_Å": 2.1, "bonded_neighbours_Å": {"O121": "S118 1.47, Mo157 2.48", "Mo157": "C168 1.94, C160 2.04, C166 2.05, C164 2.05, C162 2.05, O121 2.48"}, "bader_charges_e": {"O121": -1.4, "Mo157": 1.46}, "work_function_eV": 4.15, "dipole_e_Å": 0.73}], "positions_Å": {"the reaction's top": "S118 3.14 9.88 15.74; O121 2.88 10.96 16.67; Mo157 3.23 11.06 19.88; C158 0.36 9.64 19.14; O159 -0.24 8.94 19.80; C160 4.99 10.41 19.12; O161 6.02 10.01 18.80; C162 2.93 9.14 20.50; O163 2.86 8.07 20.92; C164 3.63 13.03 19.47; O165 3.90 14.14 19.41; C166 1.52 11.71 20.83; O167 0.62 12.09 21.43; C168 4.15 11.34 21.54; O169 4.71 11.51 22.54"}}], "rates": {"celsius": [150, 250, 350], "gas_pressure_Pa": 10, "log10_collisions_with_a_site_per_second": [4.2, 4.2, 4.1], "the_whole_molecule": {"vibrations": "estimated", "entropy_of_adsorption_J_per_mol_K_at_250_C_and_1_bar": -162, "desorption": {"log10_rate_constant_per_second": {"r²SCAN+rVV10": ["at once", "at once", "at once"], "rev-vdW-DF2": ["at once", "at once", "at once"], "optB88-vdW": [12.1, 13.0, "at once"]}}, "log10_share_of_sites_taken_if_it_did_not_react": {"r²SCAN+rVV10": [-9.1, -9.8, -10.2], "rev-vdW-DF2": [-10.1, -10.6, -10.9], "optB88-vdW": [-7.9, -8.8, -9.4], "spread": [2.2, 1.8, 1.5]}}, "reactions": [{"equation": "Mo(CO)₆ → Mo(CO)₅* + CO*"}, {"equation": "[CH₃O₃S]* + Mo(CO)₆ → [CH₃O₃S]Mo(CO)₅* + CO, where the inhibitor's group is in square brackets", "vibrations": "estimated", "over_its_transition_state_from_the_bound_molecule": {"log10_prefactor_per_second_at_250_C": 12.2, "arrhenius_activation_energy_eV_at_250_C": {"r²SCAN+rVV10": 1.15, "rev-vdW-DF2": 1.21, "optB88-vdW": 1.1}, "log10_rate_constant_per_second": {"r²SCAN+rVV10": [-1.6, 1.1, 2.8], "rev-vdW-DF2": [-2.3, 0.5, 2.4], "optB88-vdW": [-1.0, 1.5, 3.2], "spread": [1.3, 1.0, 0.8]}}, "log10_reverse_rate_constant_per_second": {"r²SCAN+rVV10": [7.7, 8.6, 9.3], "rev-vdW-DF2": [8.0, 8.8, 9.5], "optB88-vdW": [7.7, 8.6, 9.3], "spread": [0.3, 0.2, 0.2]}, "desorption_of_its_by_product": "at once", "log10_chance_that_a_colliding_molecule_reacts_before_it_leaves": {"r²SCAN+rVV10": [-14.9, -12.9, -11.5], "rev-vdW-DF2": [-16.5, -14.2, -12.6], "optB88-vdW": [-13.1, -11.5, -10.3], "spread": [3.4, 2.7, 2.3]}, "log10_rate_per_site_per_second_if_it_were_the_only_reaction": {"r²SCAN+rVV10": [-10.7, -8.7, -7.4], "rev-vdW-DF2": [-12.3, -10.1, -8.5], "optB88-vdW": [-8.9, -7.3, -6.2], "spread": [3.4, 2.8, 2.3]}}]}}, "on_the_layer_with_one_molecule_missing": {"the_layer_alone": {"room_above_the_roomiest_site_Å": 1.1, "work_function_eV": 2.38, "dipole_e_Å": 2.19}, "binding": {"value": {"quantity": "adsorption energy of the whole precursor, which is negative where it binds", "eV": {"r²SCAN+rVV10": -0.41, "optB88-vdW": -0.53, "rev-vdW-DF2": -0.31}, "agreement": "The slab's 3 methods with dispersion agree on the sign, and span 0.22 eV, or 54% of r²SCAN+rVV10's value."}, "held_by": "no bond or hydrogen bond, going by distances", "shortest_distances_Å": {"its O to an inhibitor's H": 2.36}, "height_of_its_Mo_above_the_undisturbed_layer's_highest_heavy_atom_Å": 3.3, "bader_charge_of_the_bound_molecule_e": -0.16, "notes_on_the_results": {"doubts": ["The search met a form of the layer that lies 0.32 eV below the one that it was given, and its energies count from that."]}}, "reactions": [{"sort": "scission of its Mo–CO bond", "equation": "Mo(CO)₆ → Mo(CO)₅* + CO*", "outcome": "Its products didn't keep their bonds as DFT relaxed them."}, {"sort": "an attack at a lone pair of the inhibitor's O", "equation": "[CH₃O₃S]* + Mo(CO)₆ → [CH₃O₃S]Mo(CO)₅* + CO", "outcome": "DFT converged a saddle, which in the learned potential leads from the whole precursor to the products. On the way in between the inhibitors, the potential found no hump that lay above both its own top of the reaction and a level 1.1 eV under the gas.", "values": [{"quantity": "energy of the saddle, from the layer and the gas apart", "eV": {"r²SCAN+rVV10": 0.94, "optB88-vdW": 0.83, "rev-vdW-DF2": 1.08}, "agreement": "The slab's 3 methods with dispersion agree on the sign, and span 0.25 eV, or 27% of r²SCAN+rVV10's value."}, {"quantity": "barrier, from the bound precursor to the saddle", "eV": {"r²SCAN+rVV10": 1.35, "optB88-vdW": 1.36, "rev-vdW-DF2": 1.39}, "agreement": "The slab's 3 methods with dispersion span 0.04 eV, or 3% of r²SCAN+rVV10's value."}, {"quantity": "reaction energy with all the products on the surface, from the layer and the gas apart", "eV": {"r²SCAN+rVV10": 0.07, "optB88-vdW": -0.06, "rev-vdW-DF2": 0.23}, "agreement": "The slab's 3 methods with dispersion disagree on the sign, and span 0.29 eV, about a value near zero."}, {"quantity": "reaction energy with its last product in the gas, from the layer and the gas apart", "eV": {"r²SCAN+rVV10": 0.26, "optB88-vdW": 0.19, "rev-vdW-DF2": 0.41}, "agreement": "The slab's 3 methods with dispersion agree on the sign, and span 0.22 eV, or 85% of r²SCAN+rVV10's value."}], "states": [{"state": "the reaction's top", "energy_eV": 0.94, "lengths_Å": {"Mo149–O135": 2.93, "Mo149–C150": 3.02}, "height_of_its_Mo_above_the_undisturbed_layer's_highest_heavy_atom_Å": 3.1, "bonded_neighbours_Å": {"O135": "S134 1.47", "Mo149": "C160 1.93, C152 2.03, C156 2.04, C158 2.04, C154 2.06", "C150": "O151 1.13"}, "bader_charges_e": {"O135": -1.41, "Mo149": 1.45, "C150": 1.16}, "work_function_eV": 3.86, "dipole_e_Å": 0.97}, {"state": "the products on the surface", "energy_eV": 0.07, "lengths_Å": {"Mo149–O135": 2.34, "Mo149–C150": 5.67}, "height_of_its_Mo_above_the_undisturbed_layer's_highest_heavy_atom_Å": 2.5, "bonded_neighbours_Å": {"O135": "S134 1.49, Mo149 2.34", "Mo149": "C160 1.96, C156 2.03, C152 2.03, C158 2.05, C154 2.06, O135 2.34", "C150": "O151 1.13"}, "bader_charges_e": {"O135": -1.41, "Mo149": 1.48, "C150": 1.22}, "work_function_eV": 4.07, "dipole_e_Å": 0.81}, {"state": "the surface without what leaves", "energy_eV": 0.26, "lengths_Å": {"Mo149–O135": 2.34}, "height_of_its_Mo_above_the_undisturbed_layer's_highest_heavy_atom_Å": 2.5, "bonded_neighbours_Å": {"O135": "S134 1.49, Mo149 2.34", "Mo149": "C160 1.96, C156 2.03, C152 2.03, C158 2.06, C154 2.06, O135 2.34"}, "bader_charges_e": {"O135": -1.41, "Mo149": 1.48}, "work_function_eV": 4.08, "dipole_e_Å": 0.8}], "positions_Å": {"the reaction's top": "S134 12.31 8.15 16.46; O135 13.59 8.07 17.18; Mo149 13.63 7.87 20.10; C150 14.60 10.50 18.99; O151 14.91 11.51 19.40; C152 12.89 6.05 19.55; O153 12.48 4.98 19.52; C154 11.71 8.61 20.12; O155 10.63 8.98 20.12; C156 15.51 7.13 19.88; O157 16.56 6.69 19.72; C158 14.28 9.34 21.36; O159 14.60 10.01 22.24; C160 13.42 7.02 21.82; O161 13.29 6.51 22.85"}}], "rates": {"celsius": [150, 250, 350], "gas_pressure_Pa": 10, "log10_collisions_with_a_site_per_second": [4.2, 4.2, 4.1], "the_whole_molecule": {"vibrations": "estimated", "entropy_of_adsorption_J_per_mol_K_at_250_C_and_1_bar": -162, "desorption": {"log10_rate_constant_per_second": {"r²SCAN+rVV10": [12.9, "at once", "at once"], "rev-vdW-DF2": ["at once", "at once", "at once"], "optB88-vdW": [11.4, 12.4, 13.0]}}, "log10_share_of_sites_taken_if_it_did_not_react": {"r²SCAN+rVV10": [-8.7, -9.4, -9.9], "rev-vdW-DF2": [-9.8, -10.3, -10.7], "optB88-vdW": [-7.2, -8.2, -8.9], "spread": [2.6, 2.1, 1.8]}}, "reactions": [{"equation": "[CH₃O₃S]* + Mo(CO)₆ → [CH₃O₃S]Mo(CO)₅* + CO, where the inhibitor's group is in square brackets", "vibrations": "estimated", "over_its_transition_state_from_the_bound_molecule": {"log10_prefactor_per_second_at_250_C": 11.9, "arrhenius_activation_energy_eV_at_250_C": {"r²SCAN+rVV10": 1.25, "rev-vdW-DF2": 1.3, "optB88-vdW": 1.27}, "log10_rate_constant_per_second": {"r²SCAN+rVV10": [-3.0, -0.2, 1.8], "rev-vdW-DF2": [-3.6, -0.6, 1.4], "optB88-vdW": [-3.2, -0.3, 1.7], "spread": [0.6, 0.4, 0.4]}}, "log10_reverse_rate_constant_per_second": {"r²SCAN+rVV10": [2.0, 3.9, 5.3], "rev-vdW-DF2": [2.3, 4.2, 5.5], "optB88-vdW": [1.8, 3.8, 5.1], "spread": [0.5, 0.4, 0.4]}, "desorption_of_its_by_product": {"log10_rate_constant_per_second": {"r²SCAN+rVV10": ["at once", "at once", "at once"], "rev-vdW-DF2": ["at once", "at once", "at once"], "optB88-vdW": [12.8, "at once", "at once"]}}, "log10_chance_that_a_colliding_molecule_reacts_before_it_leaves": {"r²SCAN+rVV10": [-15.9, -13.7, -12.2], "rev-vdW-DF2": [-17.6, -15.1, -13.4], "optB88-vdW": [-14.6, -12.7, -11.4], "spread": [3.0, 2.4, 2.0]}, "log10_rate_per_site_per_second": {"r²SCAN+rVV10": [-11.7, -9.6, -8.1], "rev-vdW-DF2": [-13.4, -11.0, -9.3], "optB88-vdW": [-10.4, -8.6, -7.3], "spread": [3.0, 2.4, 2.0]}}]}}, "run_times": ["annealing of the layer with the learned potential PET-MAD and D3(BJ), 2 runs (148 to 156 atoms): 309 to 320 s each on 16 vCPUs (AMD EPYC).", "search for the precursor's poses on the layer with the learned potential PET-MAD and D3(BJ), 2 runs (161 to 169 atoms): 463 to 564 s each on 16 vCPUs (AMD EPYC, Intel Xeon).", "search for the precursor's reaction in the layer with the learned potential PET-MAD and D3(BJ), 4 runs (161 to 169 atoms): 1,291 to 2,679 s each on 16 vCPUs (AMD EPYC, Intel Xeon).", "r²SCAN+rVV10 relaxation of a molecule in the DFT code, with the learned potential PET-MAD choosing the steps, 2 runs (2 to 13 atoms): 14 to 85 s each on 8 vCPUs (AMD EPYC).", "r²SCAN+rVV10 single point of a molecule in the DFT code, with a search for lower electronic states, 2 runs (2 to 13 atoms): 18 to 46 s each on 8 vCPUs (AMD EPYC).", "r²SCAN+rVV10 relaxation, with the learned potential PET-MAD choosing the steps, 12 runs (148 to 169 atoms): 135 to 1,858 s each on 16 vCPUs (AMD EPYC, Intel Xeon).", "anneals by molecular dynamics, and relaxations with a learned potential, and not DFT, 6 runs (161 to 169 atoms): 72 to 204 s each on one shared H100.", "r²SCAN+rVV10 single point, with a search for lower electronic states, 14 runs (148 to 169 atoms): 1,147 to 7,709 s each on 16 vCPUs (AMD EPYC, Intel Xeon).", "r²SCAN+rVV10 held relaxation, with the learned potential PET-MAD choosing the steps (169 atoms): 1,212 s on 16 vCPUs (Intel Xeon).", "r²SCAN+rVV10 search for a saddle in the DFT code, with the learned potential PET-MAD choosing the steps, 5 runs (161 to 169 atoms): 501 to 3,304 s each on 16 vCPUs (AMD EPYC, Intel Xeon).", "rev-vdW-DF2 single point, with a search for lower electronic states, 12 runs (148 to 169 atoms): 636 to 3,078 s each on 16 vCPUs (AMD EPYC, Intel Xeon).", "optB88-vdW single point, with a search for lower electronic states, 11 runs (148 to 169 atoms): 648 to 2,655 s each on 16 vCPUs (AMD EPYC, Intel Xeon).", "rev-vdW-DF2 single point of a molecule in the DFT code, with a search for lower electronic states, 2 runs (2 to 13 atoms): 12 to 25 s each on 8 vCPUs (AMD EPYC).", "optB88-vdW single point of a molecule in the DFT code, with a search for lower electronic states, 2 runs (2 to 13 atoms): 10 to 25 s each on 8 vCPUs (AMD EPYC).", "a run of the DFT code that needed more memory, 3 runs (161 to 169 atoms): 950 to 2,447 s each on 16 vCPUs (Intel Xeon).", "optB88-vdW single point, with a search for lower electronic states, 3 runs (161 to 169 atoms): 288 to 1,194 s each on 32 vCPUs (AMD EPYC, Intel Xeon).", "r²SCAN+rVV10 search for a saddle in the DFT code, with the learned potential PET-MAD choosing the steps (161 atoms): 7,921 s on 32 vCPUs (Intel Xeon).", "r²SCAN+rVV10 single point, with a search for lower electronic states (161 atoms): 2,158 s on 32 vCPUs (Intel Xeon).", "rev-vdW-DF2 single point, with a search for lower electronic states, 2 runs (161 atoms): 572 to 1,337 s each on 32 vCPUs (AMD EPYC, Intel Xeon)."]}